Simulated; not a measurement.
{"formula": "Sc2Se2S", "space_group": "Immm", "property": "relaxed structure and formation energy", "method": {"name": "r²SCAN", "program": "dft", "known_error": "On compounds other than oxides and halides in our tests, it missed measured formation enthalpies by 0.06 eV per atom and volumes by 1.6% on average. Its competing phases and elements may have used any of our builds. Put on one zero, their energies agreed within 0.13 meV per atom in nine of ten, but about one magnetic run in fifty ended in another state."}, "notes": ["A learned potential took the relaxation's first steps, and DFT finished it. No distortion of lower symmetry was looked for, except any that an order of spins or orbitals brings, so the crystal may be unstable against one.", "The hull is built from a list of measured and predicted phases of these elements, in the same method. Most of those were relaxed by a learned potential and then loosely by DFT, which in a few left the potential's cell as it was.", "In our tests the cohesive energies of 22 transition metals missed by 0.4 eV per atom on average, and a compound carries its elements' errors in proportion.", "The formation energy is relative to hcp Sc (ferromagnetic in r²SCAN, unlike the real metal; the moments lower that metal by about 40 meV per Sc atom), trigonal Se and orthorhombic S₈.", "Our list of phases has no other structure of this formula, so none was compared."], "structure": {"cell": {"a": 3.731, "b": 5.397, "c": 11.519}, "sites": [["Sc", "4i", 0, 0, 0.1571], ["Se", "4j", 0.5, 0, 0.3235], ["S", "2b", 0, 0.5, 0.5]], "relaxed_in": "r²SCAN", "before_relaxation": {"source": "a calculated one from the Alexandria database", "space_group": "Immm", "cell": {"a": 3.734, "b": 5.424, "c": 11.537}, "sites": [["Sc", "4i", 0, 0, 0.1573], ["Se", "4j", 0.5, 0, 0.3246], ["S", "2b", 0, 0.5, 0.5]]}}, "values": {"formation_energy_eV_per_atom": -2.011, "energy_above_hull_meV_per_atom": 35, "cohesive_energy_eV_per_atom": 5.22, "band_gap_eV": 0.74, "gap_is_direct": false, "least_direct_gap_eV": 1.33, "density_g_per_cm3": 4.01, "volume_Å3_per_atom": 23.2, "magnetic_order": "none", "dimensions_of_bonding": 3, "is_polar": false, "nearest_neighbours_Å": {"Sc–S": 2.6, "Sc–Se": 2.67}, "neighbours": {"Sc": "2 S at 2.60 Å and 4 Se (2 at 2.67 and 2 at 2.71 Å) [ScS₂Se₄ octahedron, angles 87 to 93°]", "Se": "4 Sc (2 at 2.67 and 2 at 2.71 Å)", "S": "4 Sc at 2.60 Å"}, "shortest_distances_of_other_pairs_Å": {"Sc–Sc": 3.62}, "lowest_mixture_of_other_formulas": [{"formula": "Sc2Se3", "space_group": "Fddd", "share_of_atoms": 0.667, "formation_energy_eV_per_atom": -1.97, "structure_is_from": "the Materials Project"}, {"formula": "Sc2S3", "space_group": "Fddd", "share_of_atoms": 0.333, "formation_energy_eV_per_atom": -2.197, "structure_is_from": "the Materials Project"}], "energy_above_that_mixture_meV_per_atom": 35}, "notes_on_the_results": {"notes": ["Through its 4 Se and 2 S, Sc shares edges with 7 Sc, and corners with 4 Sc (Sc–S/Se–Sc 171 to 180°).", "The relaxed crystal is itself among the listed phases, one from Alexandria.", "No moments survive from a start with parallel spins.", "The band gap is indirect, from Γ to the zone-boundary point k = (0, 0, 1). The least direct gap lies at Γ. Here k is in the reciprocal axes of the conventional cell.", "At its size, the gap in r²SCAN is typically 20 to 40% too narrow, by our tests, and can be under half the real one."]}, "run_times": {"relaxation_and_ground_state": ["The learned potential PET-MAD, first guess at the structure, which DFT may not use (5 atoms): 13 s on 4 vCPUs (Intel Xeon).", "r²SCAN single point, 3 runs (5 atoms): from 8 s (72 k-points, spin-polarised) to 8 s (320 k-points) on 4 vCPUs (AMD EPYC), summing to 24 s.", "r²SCAN relaxation (5 atoms, 160 k-points, 4 steps): 10 s on 4 vCPUs (AMD EPYC).", "r²SCAN single point with band energies, 2 runs (5 atoms, 192 k-points): 7 s (bands at 20 k-points) and 12 s (bands at 175 k-points) on 4 vCPUs (AMD EPYC).", "Together these used 4.4 vCPU-minutes."]}}